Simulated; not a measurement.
{"formula": "LaPt5Ga2", "space_group": "Immm", "property": "orbital make-up of the electronic states", "method": {"name": "r²SCAN, with Löwdin's projections of the states", "program": "our DFT code", "known_error": "In our tests on 61 crystals, our DFT code and VASP agreed within 0.05 eV on a centre and 1 point on a share nine times in ten, but another choice of orbitals often changes a share by 10 to 60% of itself, and typically moves a centre by 0.1 eV, or by 0.3 for an early metal's d and 0.7 for a metal's p."}, "notes": ["Our DFT code projects the states on free atoms' orbitals, made orthogonal by Löwdin's method, and our own script averages over energy, so counts and shares are approximate.", "A shell's centre is the mean energy of the middle 80% of its filled states, over all its element's atoms, and its marks are the means around their 10% and 90% points. Its count includes its share of the bonds, so a formally empty shell has one too.", "Energies are from the Fermi level, and states are counted down to −12 eV, or −17 for La 5d, Ga 4s and Ga 4p. A shell may have gaps between its marks, so its centre is a mean and needn't be a level. Weight in a distant band can pull a mark far out, and the centre too.", "Densities of states are of both spins, and are converged to about 5%, except beside narrow peaks and in dips. Those at the Fermi level are averaged over about 0.1 eV, so beside a steep edge they take in its tail.", "The rest of the states lies in shells that aren't named, such as most elements' outer s, or in no orbital, as between the atoms. Most metals' empty p shells aren't projected on, so their neighbours' counts and shares take in part of that weight.", "The d shell of La is wide enough to take in part of the neighbours' states, so its weight in the filled states and at the Fermi level can be too high.", "The f shell of La is empty in the free atom, so its count is mixed in from other states, and its weight in the filled states and at the Fermi level depends much on the projection.", "These states are calculated without spin–orbit coupling, which would split Pt 5d."], "values": {"filled_shells": {"La 5d": {"electrons_per_atom": 2.0, "centre_eV": -3.06, "lower_mark_eV": -6.7, "upper_mark_eV": -0.4}, "La 4f": {"electrons_per_atom": 0.2, "centre_eV": -2.24, "lower_mark_eV": -4.9, "upper_mark_eV": -0.4}, "Pt 5d": {"electrons_per_atom": 9.0, "centre_eV": -3.39, "lower_mark_eV": -5.6, "upper_mark_eV": -1.4}, "Ga 4s": {"electrons_per_atom": 1.2, "centre_eV": -7.33, "lower_mark_eV": -9.5, "upper_mark_eV": -1.6}, "Ga 4p": {"electrons_per_atom": 2.2, "centre_eV": -4.14, "lower_mark_eV": -6.9, "upper_mark_eV": -0.8}}, "states_at_the_fermi_level_per_eV_per_atom": 0.43, "mean_states_per_eV_per_atom_in_ranges_from_the_fermi_level": {"−1.5 to 0 eV": 0.55, "−0.3 to 0 eV": 0.43, "0 to 0.3 eV": 0.38, "0 to 1.5 eV": 0.42}, "shares_at_the_fermi_level_percent": {"Pt 5d": 41, "Ga 4p": 21, "La 5d": 20, "Ga 4s": 4, "La 4f": 2, "the rest": 13}, "states_at_the_fermi_level_per_eV_per_atom_of_its_element": {"La 5d": 0.67, "La 4f": 0.067, "Pt 5d": 0.28, "Ga 4s": 0.062, "Ga 4p": 0.36}}, "structure": {"cell": {"a": 3.966, "b": 7.153, "c": 9.983}, "sites": [["La", "2a", 0, 0, 0], ["Pt", "2d", 0.5, 0, 0.5], ["Pt", "8l", 0, 0.1967, 0.3571], ["Ga", "4j", 0.5, 0, 0.2545]], "relaxed_in": "r²SCAN", "starting_structure": "a calculated one from the Alexandria database"}, "ground_state": {"method": "r²SCAN", "program": "our DFT code", "energy_above_hull_meV_per_atom": 59, "magnetic_order": "none"}, "notes_on_the_results": {"notes": ["Within 1.5 eV of the Fermi level the density of states, per eV and atom and averaged over about 0.1 eV, is highest (0.98) at the lower end of that range. Within 1.5 eV of the Fermi level it is lowest (0.31) at +0.35 eV."]}, "run_times": {"this_property": ["Our DFT code, r²SCAN single point with density of states (8 atoms, 10×10×10 k-mesh, 19×19×19 k-mesh for the density of states): 48 s on 16 vCPUs (AMD EPYC)."]}}